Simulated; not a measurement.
{"formula": "Mo2TeSe3", "space_group": "P3m1", "property": "large polarons", "method": {"name": "r²SCAN+rVV10, by Fröhlich's model and Feynman's solution of it, from the band masses, the Born charges and the vibrations at Γ, with the response to a field in r²SCAN", "program": "dft", "known_error": "In our tests on six simple semiconductors and halides, the electrons' coupling lay within 20% of the value that follows from measurements in five (listed by Devreese, arXiv:cond-mat/0004497) and was half of it in CuCl (whose measured phonon we took from memory), and holes, edges of d or f bands and compounds of Pb, Bi or Po weren't tested."}, "notes": ["Spin–orbit coupling is left out. Where an edge is made of the levels of Te or Se, other than s levels, it can change that carrier's mass severalfold, and the other values change with the mass.", "Masses are in electron masses, at the polar phonons' energy from each band edge, and α is the Fröhlich coupling. The model leaves out short-range forces, which can trap a carrier whatever its α.", "Here k is in the reciprocal vectors of the cell that is given.", "The remaining notes are on the crystal's structure and ground state.", "Without spin–orbit coupling, a narrow gap in r²SCAN+rVV10 of a compound of Sb, Te, Hg or Tl can be too wide as well as too narrow."], "caution": "Some of these results are doubtful; see the notes after them.", "structure": {"cell": {"a": 3.362, "c": 13.361}, "sites": [["Mo", "1a", 0, 0, 0], ["Mo", "1b", "1/3", "2/3", 0.4839], ["Te", "1a", 0, 0, 0.6244], ["Se", "1a", 0, 0, 0.3624], ["Se", "1b", "1/3", "2/3", 0.1228], ["Se", "1b", "1/3", "2/3", 0.8774]], "relaxed_in": "r²SCAN+rVV10", "starting_structure": "a calculated one from the Materials Project"}, "values": {"electron_frohlich_coupling": 0.059, "electron_polaron_binding_meV": 1.8, "electron_polaron_mass_m_e": 0.76, "hole_frohlich_coupling": 0.068, "hole_polaron_binding_meV": 2.1, "hole_polaron_mass_m_e": 1.2, "mean_longitudinal_polar_phonon_meV": 30}, "ground_state": {"method": "r²SCAN+rVV10", "program": "dft", "energy_above_hull_meV_per_atom": 21, "magnetic_order": "none"}, "notes_on_the_results": {"notes": ["ε∞ is 13.83 and ε₀ is 14.4, and 1/ε∞ − 1/ε₀, as a mean over directions, is 0.00284. The longitudinal polar modes that screen most lie between 17 and 35 meV.", "Electrons, at K: the conductivity mass is 0.75, and α uses ⟨√m⟩² = 1.0. Summed over the polar modes, α is 0.06, and with a mean phonon of 31 meV the length √(ħ/2mω) is 11.0 Å. The polaron is bound by 1.8 meV, and its mass is 0.76. With the band's anisotropy, the coupling is taken to add to the polaron's mass as α = 0.09 would in a round band. By direction and band, the masses run from about 0.48 to 18 or more, so one mass stands for them only roughly. Another valley at a point near k = (0.19, 0.19, 0), 0.07 eV further from the gap, is left out.", "Holes, at Γ: the conductivity mass is 1.2, and α uses ⟨√m⟩² = 1.3. Summed over the polar modes, α is 0.07, and with a mean phonon of 31 meV the length √(ħ/2mω) is 9.9 Å. The polaron is bound by 2.1 meV, and its mass is 1.2. With the band's anisotropy, the coupling is taken to add to the polaron's mass as α = 0.08 would in a round band. By direction and band, the masses run from about 0.91 to 3.1 or more, so one mass stands for them only roughly.", "With so narrow a calculated gap, ε∞ and a light band's mass can be far off, and the polarons' values with them.", "The remaining notes are on the crystal's structure and ground state.", "Learned potentials relaxed some other structures of this formula and put them higher, and DFT didn't calculate them, so one may still be lower."]}, "run_times": {"this_property": ["r²SCAN+rVV10 finite-difference Γ-point phonons with their ground state (6 atoms, 225 k-points): 2.1 min on 4 vCPUs (Intel Xeon 6975P-C).", "r²SCAN DFPT permittivity and Born charges with their ground state (6 atoms, 225 k-points, further k-points of its own for the field's response): 70 s on 4 vCPUs (Intel Xeon 6975P-C).", "r²SCAN+rVV10 single point with band energies, 6 runs (6 atoms, 225 k-points): from 8 s (bands at 1 k-point) to 15 s (bands at 56 k-points) on 4 vCPUs (AMD EPYC), summing to 64 s.", "Together these used 17 vCPU-minutes."]}}